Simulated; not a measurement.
{"formula": "Sc4SbTe3", "space_group": "I4/mmm", "property": "phonon-limited electrical resistivity", "method": {"name": "Harmonic phonons and their coupling to the electrons by linear response in PBEsol, with spin–orbit coupling, and then the Boltzmann equation, whose result our own script scales to the converged plasma energy", "program": "dft", "known_error": "In our tests on 16 heavy metals it gave 0.6 to 1.3 times the measured resistivities, and typically 0.85 times."}, "notes": ["The mesh of phonons stands for a supercell 16 Å wide. The electrons' smearing of 0.4 eV, with which the phonons were calculated, can hide a weak charge-density wave. For the sums over the Fermi surface, the phonons and their coupling were interpolated onto a much denser mesh.", "The resistivity that is given without an axis is the inverse of the conductivity's mean over directions, the mean free path is a mean too, and the plasma energy a root mean square.", "Spin fluctuations are left out, and if they are strong here they would add to the resistivity.", "In our tests on 19 superconductors, which were without spin–orbit coupling, λ in PBEsol missed the value inferred from experiment by a factor of 1.4 on average.", "It's in PBEsol since we don't run r²SCAN's linear response with spin–orbit coupling."], "caution": "Some of these results are doubtful; see the notes after them.", "structure": {"cell": {"a": 5.857, "c": 11.736}, "sites": [["Sc", "4c", 0, 0.5, 0], ["Sc", "4e", 0, 0, 0.2422], ["Sb", "2a", 0, 0, 0], ["Te", "2b", 0, 0, 0.5], ["Te", "4d", 0, 0.5, 0.25]], "relaxed_in": "r²SCAN+rVV10", "starting_structure": "a calculated one from the Alexandria database"}, "values": {"resistivity_300K_microohm_cm": 38, "resistivity_by_axis_300K_microohm_cm": {"a": 33, "c": 53}, "resistivity_rise_300K_percent_per_K": 0.35, "resistivity_77K_microohm_cm": 6.9, "resistivity_of_8nm_wire_along_best_of_three_axes_300K_microohm_cm": 43, "current_weighted_mean_free_path_300K_nm": 4.1, "drude_lifetime_300K_fs": 7.2, "electronic_thermal_conductivity_by_wiedemann_franz_300K_W_per_m_K": 19, "plasma_energy_eV": 4.2, "plasma_energy_by_axis_eV": {"a": 4.7, "c": 3.3}, "root_mean_square_fermi_speed_1e6_m_per_s": 0.52, "states_of_both_spins_at_fermi_level_per_eV_per_atom": 0.61, "electron_phonon_coupling_lambda": 0.5, "transport_electron_phonon_coupling": 0.65, "phonon_energy_below_which_half_of_the_transport_coupling_lies_meV": 13, "phonon_energy_below_which_half_of_the_resistivity_at_77K_lies_meV": 11}, "ground_state": {"method": "r²SCAN+rVV10", "program": "dft", "energy_above_hull_meV_per_atom": 50, "magnetic_order": "none"}, "notes_on_the_results": {"notes": ["The values aren't for the structure given, but for the one to which it relaxes again in PBEsol without dispersion forces or spin–orbit coupling, where its volume is 2.9% smaller.", "In μΩ cm, the resistivity is 1207 times the transport coupling, λ_tr, over the square of the plasma energy in eV, times 0.97 for how fully 300 K excites the phonons, and times 0.89 for the rest: the current favours the states that scatter least, and the bands change within kT of the Fermi level. The rise with temperature and the value at 77 K are by Ziman's formula, which at 77 K lay 10 to 80% above the full Boltzmann equation in our tests.", "The wire is a square one along a, the best of three directions at right angles, whose walls scatter every electron diffusely. Wires in other directions may differ: in our two tests on cubic metals, they gave up to 7% more in NiAl, and about twice as much in ReO₃.", "The mean free path isn't scaled to the converged plasma energy, and its convergence with the mesh for the Fermi surface wasn't checked. With an eighth of the points on the mesh for the Fermi surface, the resistivity comes out within 1%, and changes by up to 3% along single directions, and the wire's differs by under 1%. The density of states on the mesh for the Fermi surface is 5% above the converged one, so λ is probably about as much too high. The figure that is given for the states at the Fermi level is the converged one, and not the mesh's. There were 2 runs, in which the phonons' mesh, the k-points and the Fermi surface's mesh stood for supercells of the following widths. At 12, 35 and 93 Å, the softest phonons depended much on their interpolation, and λ was 0.50. The run at 16, 33 and 98 Å gave this result. At q = (0.5, 0, 0.5) in the reciprocal axes of the cell that is given, where a distortion would double the primitive cell, the phonons are merely interpolated, so an instability there could be missed."]}, "run_times": {"this_property": ["PBEsol single point, 2 runs (8 atoms): 4 s (75 k-points) and 7 s (432 k-points) on 4 vCPUs.", "PBEsol relaxation (8 atoms, 200 k-points, 5 steps): 8 s on 4 vCPUs (AMD EPYC 9R45).", "PBEsol+SOC DFPT electron–phonon coupling with its ground state, Boltzmann resistivity and Eliashberg equations, 2 runs (8 atoms): 1.8 h (128 k-points, 16-point q-mesh, 3,456-point fine k- and q-mesh) and 2.4 h (243 k-points, 9-point q-mesh, 4,608-point fine k- and q-mesh) on 60 vCPUs (AMD EPYC).", "Together these used 251 vCPU-hours."]}}